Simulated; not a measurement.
{"formula": "KTl2CeBr6", "space_group": "P2_1/c", "property": "relaxed structure and formation energy", "method": {"name": "r²SCAN+U (U = 1 eV on Ce)", "program": "dft", "known_error": "On oxides and halides of Ce and uranium in our tests, it missed measured formation enthalpies by 0.04 eV per atom on average."}, "notes": ["A learned potential took the relaxation's first steps, and DFT finished it. No distortion of lower symmetry was looked for, except any that an order of spins or orbitals brings, so the crystal may be unstable against one.", "The values with spin–orbit coupling rest on a further run, with no atom moved and the spins started along c. All the others leave it out.", "The hull is built from a list of measured and predicted phases of these elements, in the same method. Most of those were relaxed by a learned potential and then loosely by DFT, which in a few left the potential's cell as it was.", "The energies of the metals with a U, and of O₂, F₂ and Cl₂, each have a shift that is fitted to measured formation enthalpies.", "A label such as Br1 counts that element's sites, in the structure's order.", "The formation energy is relative to bcc K, hcp Tl, Ce's fitted energy and solid Br₂.", "Our list of phases has no other structure of this formula, so none was compared.", "The electrons with a U may settle in several states, and this is the lowest that a search found in this cell. The moment on Ce is the spin alone, without the orbital moment, which opposes the spin and is usually larger.", "The formation energy isn't corrected for spin–orbit coupling.", "In our tests on UO₂, CeO₂ and CeF₃, the gap in r²SCAN+U was about 1 to 3 eV too narrow (against the measured gaps in Chen and Kaltsoyannis, J. Phys. Chem. C 126, 11426, 2022; Lukens et al., Chemical Science, 2023; and Itoh et al., Journal of Luminescence, 2009).", "r²SCAN+U can choose the wrong magnetic order, or give one to a crystal that really has none."], "caution": "Some of these results are doubtful; see the notes after them.", "structure": {"cell": {"a": 7.736, "b": 8.617, "c": 13.235, "beta": 121.77}, "sites": [["K", "2a", 0, 0, 0], ["Tl", "4e", 0.2005, 0.0859, 0.7348], ["Ce", "2d", 0.5, 0, 0.5], ["Br", "4e", 0.1366, 0.1691, 0.4506], ["Br", "4e", 0.2595, 0.7142, 0.4201], ["Br", "4e", 0.4063, 0.0627, 0.2593]], "relaxed_in": "r²SCAN+U (U = 1 eV on Ce)", "before_relaxation": {"source": "a calculated one from the Alexandria database", "space_group": "P2_1/c", "cell": {"a": 7.904, "b": 8.672, "c": 13.598, "beta": 122.43}, "sites": [["K", "2a", 0, 0, 0], ["Tl", "4e", 0.2027, 0.0743, 0.7274], ["Ce", "2d", 0.5, 0, 0.5], ["Br", "4e", 0.1477, 0.1717, 0.4556], ["Br", "4e", 0.2493, 0.722, 0.4156], ["Br", "4e", 0.4014, 0.0672, 0.2639]]}}, "values": {"formation_energy_eV_per_atom": -1.698, "energy_above_hull_meV_per_atom": 22, "band_gap_eV": 2.15, "gap_is_direct": true, "least_direct_gap_eV": 2.15, "density_g_per_cm3": 4.73, "volume_Å3_per_atom": 37.5, "magnetic_order": "ferromagnetic", "kind_of_order_is_decided_in_this_method": false, "net_moment_μB_per_formula_unit": 1.0, "band_gap_with_spin_orbit_eV": 2.06, "dimensions_of_bonding": 3, "is_polar": false, "nearest_neighbours_Å": {"Ce–Br": 2.92, "K–Br": 3.23, "Tl–Br": 3.26}, "neighbours": {"K": "6 Br (2 at 3.23, 2 at 3.25 and 2 at 3.29 Å) [KBr₆ octahedron, angles 80 to 100°]", "Tl": "7 Br at 3.26 to 3.79 Å [1 more Br at 4.41 Å]", "Ce": "6 Br (4 at 2.92 and 2 at 2.93 Å) [CeBr₆ octahedron]", "Br1": "1 Ce at 2.92 Å, 1 K at 3.23 Å and 3 Tl (1 at 3.30, 1 at 3.60 and 1 at 3.79 Å)", "Br2": "1 Ce at 2.93 Å, 1 K at 3.29 Å and 2 Tl at 3.43 and 3.49 Å", "Br3": "1 Ce at 2.92 Å, 1 K at 3.25 Å and 2 Tl at 3.26 and 3.36 Å"}, "lowest_mixture_of_other_formulas": [{"formula": "Tl2CeBr5", "space_group": "Pnma", "share_of_atoms": 0.6, "formation_energy_eV_per_atom": -1.652, "structure_is_from": "Alexandria"}, {"formula": "K2CeBr5", "space_group": "Pnma", "share_of_atoms": 0.2, "formation_energy_eV_per_atom": -2.16, "structure_is_from": "the Materials Project"}, {"formula": "KTlBr2", "space_group": "P4/mmm", "share_of_atoms": 0.2, "formation_energy_eV_per_atom": -1.482, "structure_is_from": "OQMD"}], "energy_above_that_mixture_meV_per_atom": 22}, "notes_on_the_results": {"notes": ["Through its 7 Br, Tl shares edges with 3 Tl and 3 Ce, and corners with 4 Tl and 1 Ce. Through its 6 Br, Ce shares edges with 6 Tl, and corners with 2 Tl. That count leaves out K.", "The magnetic order is undecided, since the lowest states are too close to rank with confidence. The spins lie 7.7 Å or more apart and hardly couple, so they would be paramagnetic at all but the lowest temperatures.", "Occupations of the f shells' natural orbitals, out of 1 for each spin, with U = 1 eV on Ce: Ce, majority 1.00, 0.03 × 3, 0.01 × 3 and minority 0.02 × 3, 0.01 × 3, 0.00.", "The band gap is direct, at the zone-boundary point k = (0.5, 0, 0). Both edges of the gap belong to the majority spin. The valence bands are as high at Γ, to within 0.01 eV. Here k is in the reciprocal axes of the conventional cell."]}, "run_times": {"relaxation_and_ground_state": ["The learned potential PET-MAD, first guess at the structure, which DFT may not use (20 atoms): 15 s on 4 vCPUs (Intel Xeon).", "r²SCAN+U single point, 6 runs (20 atoms): from 59 s (8 k-points, spin-polarised, light settings) to 3.9 min (12 k-points, spin-polarised) on 4 vCPUs (Intel Xeon), summing to 11 min.", "r²SCAN+U single point, 8 runs (spin-polarised, light settings): from 11 s (20 atoms, 12 k-points) to 63 s (40 atoms, 9 k-points) on 16 vCPUs, summing to 5.0 min.", "r²SCAN+U search for the lowest filling of the orbitals, 2 runs (20 atoms, 4 k-points, spin-polarised, light settings): 80 to 94 s each on 4 vCPUs (Intel Xeon).", "r²SCAN+U relaxation, 3 runs (20 atoms, spin-polarised): from 2.1 min to 5.6 min (both of those: 60 k-points, 2 steps) on 16 vCPUs, summing to 10 min.", "r²SCAN+U single point with band energies, 3 runs (20 atoms, spin-polarised): from 49 s (12 k-points, bands at 16 k-points) to 3.7 min (60 k-points, bands at 61 k-points) on 16 vCPUs (Intel Xeon), summing to 7.0 min.", "r²SCAN+U+SOC single point with band energies (20 atoms, 12 k-points, bands at 16 k-points): 5.7 min on 16 vCPUs (Intel Xeon).", "Together these used 8.3 vCPU-hours."]}}